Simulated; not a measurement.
{"formula": "Cs2Gd6N2Te7", "space_group": "C2/m", "property": "relaxed structure and formation energy", "method": {"name": "r²SCAN+rVV10", "program": "dft", "known_error": "On compounds with a large volume per atom in our tests, it missed measured formation enthalpies by 0.06 eV per atom and volumes by 1.7% on average. Its competing phases and elements may have used any of our builds. Put on one zero, their energies agreed within 0.13 meV per atom in nine of ten, but about one magnetic run in fifty ended in another state."}, "notes": ["A learned potential took the relaxation's first steps, and DFT finished it. No distortion of lower symmetry was looked for, except any that an order of spins or orbitals brings, so the crystal may be unstable against one.", "The values with spin–orbit coupling rest on a further run, with no atom moved and the spins started along c. All the others leave it out.", "The hull is built from a list of measured and predicted phases of these elements, in the same method. Most of those were relaxed by a learned potential and then loosely by DFT, which in a few left the potential's cell as it was.", "A label such as Gd1 counts that element's sites, in the structure's order.", "Our list of phases has no other structure of this formula, so none was compared.", "Without spin–orbit coupling, a narrow gap in r²SCAN+rVV10 of a compound of Sb, Te, Hg or Tl can be too wide as well as too narrow.", "With spin–orbit coupling a gap in r²SCAN+rVV10 is usually too narrow, so it needn't be nearer the real one than the gap without.", "r²SCAN+rVV10 can choose the wrong magnetic order, or give one to a crystal that really has none."], "caution": "Some of these results are doubtful; see the notes after them.", "values": {"formation_energy_eV_per_atom": -1.729, "energy_above_hull_meV_per_atom": 0, "cohesive_energy_eV_per_atom": 4.93, "band_gap_eV": 1.06, "gap_is_direct": false, "least_direct_gap_eV": 1.11, "density_g_per_cm3": 6.26, "volume_Å3_per_atom": 33.23, "magnetic_order": "antiferromagnetic", "kind_of_order_is_decided_in_this_method": false, "net_moment_μB_per_formula_unit": 0.0, "formation_energy_with_spin_orbit_eV_per_atom": -1.724, "band_gap_with_spin_orbit_eV": 0.93, "dimensions_of_bonding": 3, "is_polar": false, "nearest_neighbours_Å": {"Gd–N": 2.17, "Gd–Te": 3.06, "Cs–Te": 3.82}, "neighbours": {"Cs": "8 Te at 3.82 to 4.29 Å and 2 Cs at 4.24 Å", "Gd1 and Gd2": "1 N at 2.17 to 2.18 Å and 5 Te at 3.06 to 3.27 Å [GdNTe₅ octahedron, uneven bonds, angles 81 to 101°]", "Gd3": "2 N at 2.42 Å (122° apart) and 4 Te (1 at 3.15 and 3 at 3.17 Å) [1 more Te at 4.16 Å]", "N": "4 Gd (1 at 2.17, 1 at 2.18 and 2 at 2.42 Å)", "Te1": "4 Gd at 3.17 Å and 2 Cs at 4.14 Å", "Te2": "5 Gd (2 at 3.17, 1 at 3.20 and 2 at 3.27 Å) and 1 Cs at 4.29 Å", "Te3": "4 Gd (2 at 3.07, 1 at 3.15 and 1 at 3.20 Å) and 2 Cs at 3.82 Å", "Te4": "3 Gd (2 at 3.06 and 1 at 3.17 Å) and 4 Cs (2 at 3.92 and 2 at 4.01 Å)"}, "shortest_distances_of_other_pairs_Å": {"Gd–Gd": 3.48}, "lowest_mixture_of_other_formulas": [{"formula": "Gd4N2Te3", "space_group": "Pnma", "share_of_atoms": 0.529, "formation_energy_eV_per_atom": -1.789, "structure_is_by_analogy": true}, {"formula": "CsGdTe2", "space_group": "P6_3/mmc", "share_of_atoms": 0.471, "formation_energy_eV_per_atom": -1.647, "structure_is_by_analogy": true}], "energy_above_that_mixture_meV_per_atom": -6}, "structure": {"cell": {"a": 23.981, "b": 4.238, "c": 11.444, "beta": 103.71}, "sites": [["Cs", "4i", 0.0663, 0, 0.6974], ["Gd", "4i", 0.1648, 0, 0.391], ["Gd", "4i", 0.2158, 0, 0.13], ["Gd", "4i", 0.4098, 0, 0.8629], ["N", "4i", 0.1377, 0, 0.1956], ["Te", "2a", 0, 0, 0], ["Te", "4i", 0.2405, 0, 0.6623], ["Te", "4i", 0.3367, 0, 0.0584], ["Te", "4i", 0.4254, 0, 0.5952]], "relaxed_in": "r²SCAN+rVV10", "before_relaxation": {"source": "a calculated one from the Open Quantum Materials Database", "space_group": "C2/m", "cell": {"a": 24.27, "b": 4.252, "c": 11.526, "beta": 103.7}, "sites": [["Cs", "4i", 0.0662, 0, 0.6986], ["Gd", "4i", 0.1645, 0, 0.3894], ["Gd", "4i", 0.2151, 0, 0.1302], ["Gd", "4i", 0.4095, 0, 0.8634], ["N", "4i", 0.137, 0, 0.1942], ["Te", "2a", 0, 0, 0], ["Te", "4i", 0.2412, 0, 0.6616], ["Te", "4i", 0.336, 0, 0.0572], ["Te", "4i", 0.4246, 0, 0.5958]]}}, "notes_on_the_results": {"notes": ["Through its 1 N and 5 Te, Gd1 shares a face with 1 Gd, edges with 6 Gd, and corners with 4 Gd (Gd–Te–Gd 117 to 137°). Through its 1 N and 5 Te, Gd2 shares a face with 1 Gd, edges with 6 Gd, and corners with 5 Gd (Gd–Te–Gd 117 to 151°). Through its 2 N and 4 Te, Gd3 shares edges with 7 Gd, and corners with 3 Gd (Gd–Te–Gd 151 to 180°). That count leaves out Cs.", "The formation energy is relative to bcc Cs, ferromagnetic hcp Gd, N₂ molecules and trigonal Te.", "The relaxed crystal is itself among the listed phases, one built by analogy with a form of Cs₂Tb₆N₂Te₇.", "The magnetic order is undecided, since the lowest states are too close to rank with confidence.", "The gap depends on the order: in r²SCAN+rVV10 and on the same k-points, another state, with a net moment of 14.0 μB per formula unit, has a gap that is 0.11 eV narrower.", "The band gap is indirect, from Γ to the zone-boundary point k = (1, 0, 0). At their nearest, the two edges' k-points lie 0.27 Å⁻¹ apart. The least direct gap lies at Γ. Here k is in the reciprocal axes of the conventional cell."]}, "run_times": {"relaxation_and_ground_state": ["r²SCAN+rVV10 single point, 49 runs (spin-polarised): from 14 s (17 atoms, 40 k-points, light settings) to 63 s (17 atoms, 96 k-points) on 16 vCPUs (AMD EPYC), summing to 26 min.", "r²SCAN+rVV10 relaxation (17 atoms, 40 k-points, spin-polarised, 6 steps): 41 s on 16 vCPUs (AMD EPYC).", "r²SCAN+rVV10 single point with band energies, 3 runs (17 atoms, spin-polarised): from 33 s (15 k-points, bands at 12 k-points) to 2.2 min (96 k-points, bands at 63 k-points) on 16 vCPUs (AMD EPYC), summing to 3.8 min.", "r²SCAN+rVV10+SOC single point with band energies, 2 runs (17 atoms, 15 k-points): 8.9 min (bands at 12 k-points) and 48 min (with a search for the band edges over many further k-points) on 16 vCPUs (AMD EPYC).", "Together these used 23 vCPU-hours."]}}